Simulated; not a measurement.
{"formula": "InAl3N4", "space_group": "Cm", "property": "point defect", "of": {"defect": "interstitial N"}, "method": {"name": "r²SCAN supercell at one k-point, searched from several starting structures in PBEsol, corrected for its size, and set against HSE06's band edges", "program": "VASP 6.6.1, with our DFT code for the band edges and the permittivity, and pydefect 0.10.1 for the correction", "known_error": "This sort of defect wasn't checked systematically, but donors' levels deeper than 0.1 eV were 0.4 eV from measured ones on average, and anion vacancies' 0.6 eV; formation energies were 0.5 eV off for Schottky and Frenkel pairs, nearly all in halides, and a like calculation of neutral oxygen vacancies was 0.8 eV off."}, "notes": ["Charges from +3 to −3 were calculated, in a supercell of 72 atoms whose images lie 9.6 Å apart. There, at one mean-value k-point, away from Γ, VASP relaxed 24 defect structures with PBEsol, and then, with r²SCAN, the best at each charge that the defect held. A relaxation stops, often at its first step in the second functional, once it is predicted to gain under 4 meV more in the first or 8 meV in the second, and that gain is counted. One that runs out of steps may have up to 50 meV left. The size correction (after Kumagai and Oba) uses a static permittivity of 8.7 to 9.7 by axis.", "The remaining notes are on the crystal's structure and ground state.", "The gap in r²SCAN is typically 20 to 30% too narrow, by our tests."], "caution": "Some of these results are doubtful; see the notes after them.", "values": {"host_band_gap_eV": 3.5, "stable_charges": [2, 1, 0, -1], "transition_levels": [{"charges": "+2/+1", "above_valence_band_eV": 0.32, "below_conduction_band_eV": 3.18}, {"charges": "+1/0", "above_valence_band_eV": 1.72, "below_conduction_band_eV": 1.78}, {"charges": "0/-1", "above_valence_band_eV": 2.42, "below_conduction_band_eV": 1.08}], "formation_energy_with_fermi_level_at_valence_band_top_eV": {"+3": 1.73, "+2": 1.46, "+1": 1.78, "0": 3.5, "-1": 5.92}, "formation_energy_with_fermi_level_in_mid_gap_eV": 3.5, "growth_for_these_energies": {"chemical_potentials_from_elements_at_0_K_eV": {"N": -0.2}, "in_equilibrium_with": ["the phases into which the crystal would decompose, in its place", "elemental In", "solid AlN from the Materials Project"]}, "unpaired_electrons": {"+2": 1, "+1": 2, "0": 1, "-1": 0}, "capture_of_a_carrier": {"charge_before": 1, "captures": "electron", "zero_phonon_line_eV": 1.78, "relaxation_energy_eV": 1.02, "mean_phonon_energy_meV": 93, "huang_rhys_factor": 11.0, "classical_barrier_to_nonradiative_capture_eV": 0.14, "emission_peak_if_radiative_eV": 0.77, "emission_width_at_300_K_eV": 0.74}}, "structure": {"cell": {"a": 11.774, "b": 3.202, "c": 5.575, "beta": 117.84}, "sites": [["In", "2a", 0, 0, 0], ["Al", "2a", 0.2443, 0, 0.5813], ["Al", "2a", 0.4968, 0, 0.5036], ["Al", "2a", 0.7546, 0, 0.0932], ["N", "2a", 0.2037, 0, 0.2049], ["N", "2a", 0.4232, 0, 0.734], ["N", "2a", 0.6861, 0, 0.6944], ["N", "2a", 0.9375, 0, 0.2983]], "relaxed_in": "r²SCAN", "starting_structure": "an ordered model of a disordered alloy, made by putting other elements into a structure from the Materials Project or the Crystallography Open Database and relaxing it with the learned potential PET-OMat"}, "ground_state": {"method": "r²SCAN", "program": "our DFT code", "energy_above_hull_meV_per_atom": 85, "magnetic_order": "none"}, "repeats": [{"of": "the study of a defect", "report": ["With r²SCAN, our DFT code recomputed the charge states that are stable or nearly so, on VASP's structures, with its own PAW files and elemental energies. The conditions of growth, the permittivity and HSE06's shift of the band edges weren't recomputed. Our DFT code's orbitals weren't examined, so VASP's runs decide which states count, and which of them move with a band edge. VASP's values are in brackets. Counting from the valence-band top, it has (+2/+1) at 0.39 eV (0.32 eV); (+1/0) at 1.76 eV (1.72 eV); (0/−1) at 2.44 eV (2.42 eV). The defect's formation energy in mid-gap is 3.48 eV (3.50 eV), and its cost there from its element is 3.28 eV (3.30 eV), and its emission peaks at 0.75 eV (0.77 eV). The band is 0.73 eV wide (0.74 eV) at 300 K, but that keeps the phonons' energy from VASP's forces. The light is that of the transition that was picked from VASP's levels, and its relaxation is 0.99 eV (1.02 eV)."], "run_times": {"this_calculation": ["Our DFT code, r²SCAN single point, 7 runs (1 k-point): from 13 s (73 atoms, charged cell) to 24 s (73 atoms, spin-polarised) on 4 vCPUs (AMD EPYC), summing to 2.1 min.", "pydefect, finite-size charge corrections, 5 runs: 2 s each on 4 vCPUs (Intel Xeon), summing to 10 s.", "Our DFT code, r²SCAN single point with band energies (8 atoms, 225 k-points, bands at 26 k-points): 8 s on 4 vCPUs (AMD EPYC).", "Together these used 9.8 vCPU-minutes."]}}], "notes_on_the_results": {"notes": ["Aligned by the mean electrostatic potential, HSE06's valence-band top lies 0.62 eV below r²SCAN's, and its conduction-band bottom 0.11 eV above r²SCAN's, whose gap is 2.77 eV with the supercell's settings. Unless it is said below, a deep level stays put while those edges move, so its depth changes by that edge's shift.", "At a charge of −1, it has 1 N at 1.51 Å and 1 Al at 1.84 Å, and one N atom has moved 0.7 Å away from it. At a charge of 0, with one unpaired electron and 61% of the atoms' spin on one N, it has 1 N at 1.40 Å, and one N atom has moved 0.7 Å away from it. At a charge of +1, with two unpaired electrons and 82% of the atoms' spin on two N, it has 1 N at 1.31 Å, and one N atom has moved 0.7 Å away from it. At a charge of +2, with one unpaired electron and 64% of the atoms' spin on one N, it has 1 N at 1.21 Å, and one Al atom has moved 0.8 Å away from it.", "At a charge of +3 it or the atoms near it can rearrange, but the best such structure that was found misses being stable by 0.27 eV where it comes nearest: it has 1 N at 1.14 Å, and one Al atom has moved 0.9 Å away from it.", "By these energies the crystal can't form from N₂ at 1000 K and 1 bar (−1.03 eV for N), so, of the growths that its competing phases allow, the one that needs the least of that gas is taken, whether or not it is the best. These energies put the crystal 85 meV per atom above its competing phases of other formulas, so it is taken as level with them, which narrows the chemical potentials' range or fixes them. From its element at 0 K, whatever else that would form, it costs 0.20 eV less.", "At a charge of +1 the defect can capture an electron from the conduction-band bottom, which frees 1.78 eV. The atoms then move, by 2.5 amu^½ Å in mass-weighted distance, and give 1.02 eV to phonons, so the emission peaks at 0.77 eV. Of that relaxation, 0.21 eV is the correction for the cell's size, mostly for the ions' polarisation beyond it. The motion and its forces are only those within the cell. By the forces that set off that motion, the phonons' mean energy is 93 meV, and so the Huang–Rhys factor is 11. That makes the band 0.72 eV wide at half its height in the cold, and 0.74 eV at 300 K. The two states' parabolas cross 0.14 eV up, which is the classical barrier to capture without light. Any error in HSE06's gap passes into these energies. Stiff modes rule the phonons' mean energy, so the Huang–Rhys factor is a lower bound. In our tests in GaN, this method's emission peaks were 0.15 to 0.9 eV too low.", "With the Fermi level at the valence-band top, the formation energy is 10.94 eV at a charge of −2 and 14.68 eV at −3. By these runs those charges are never stable, and in a larger cell the defect may not keep them.", "No growth is in equilibrium with so unstable a crystal. Its own atoms' chemical potentials are on average 0.08 eV higher than those that are used, and one element's may be several times that, which would shift the formation energies, but not the levels.", "The size correction reaches 2.2 eV, so the energy at a charge of +3 is less sure. The level (+2/+1) lies inside r²SCAN's own valence band, and would leave the gap if it moved with that edge to HSE06's. Each charge's spin was chosen in PBEsol, at a k-point that splits degenerate levels, so a higher one may be the true one. Only its likeliest places were calculated, so a lower one may have been missed. Only the nearest neighbours are listed, so longer bonds may be left out. HSE06 often makes so wide a gap too narrow, by a few tenths of an eV or, in the widest, by over 2 eV, so levels may lie further from one edge or both than is given, and one just inside the true gap may be missed. The edges' error also passes into the formation energies of charged states, and of those with a shallow or localised carrier."]}, "run_times": {"this_property": ["Our DFT code, r²SCAN single point (8 atoms, 96 k-points): 5 s on 4 vCPUs (AMD EPYC).", "Our DFT code, HSE06 single point with band energies (8 atoms, 108 k-points, bands at 1 k-point): 18 s on 16 vCPUs (AMD EPYC).", "Our DFT code, r²SCAN single point with band energies (8 atoms, 225 k-points, bands at 4 k-points): 6 s on 4 vCPUs (AMD EPYC).", "Our DFT code, r²SCAN DFPT Γ-point phonons, permittivity and Born charges with their ground state (8 atoms, 160 k-points, further k-points of its own for the field's response): 17 s on 16 vCPUs (AMD EPYC).", "pydefect, finite-size charge corrections, 29 runs: 2 s each on 4 vCPUs (Intel Xeon), summing to 58 s.", "Its runs, timed or not, include those on the perfect crystal, and any on an element, but not those behind its hull of competing phases."]}}